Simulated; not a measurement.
{"formula": "Ag7PSe6", "space_group": "P2_13", "property": "effective masses", "method": {"name": "r²SCAN without spin–orbit coupling or phonons, as the bare bands' conductivity masses, averaged over each edge's carriers at 300 K", "program": "The DFT code and BoltzTraP2 26.3.1", "known_error": "In our tests against HSE06 with spin–orbit coupling, r²SCAN's mean masses were 8% off for the electrons of 12 semiconductors and 13% off for the holes of nine, which were mostly too light."}, "notes": ["The distance to the next band is the least at one k-point, among the states within 0.1 eV of the edge.", "Spin–orbit coupling splits a degenerate valence top, and in our tests on nine cubic crystals made the holes' density-of-states mass 1.8 times lighter.", "The remaining notes are on the crystal's structure and ground state.", "r²SCAN puts Cu's and Ag's filled d levels too high, so such a compound's gap is typically 0.6 to 1.1 eV too narrow, and can close."], "values": {"electron_mass_mₑ": 0.19, "electron_density_of_states_mass_mₑ": 0.17, "effective_density_of_conduction_states_at_300_K_per_cm3": 1.8e+18, "conduction_bottom_at": "Γ", "distance_to_the_next_conduction_band_eV": 0.27, "hole_mass_mₑ": 1.9, "hole_density_of_states_mass_mₑ": 2.9, "effective_density_of_valence_states_at_300_K_per_cm3": 1.2e+20, "valence_top_at": "Γ", "distance_to_the_next_valence_band_eV": 0.0}, "structure": {"cell": {"a": 10.831}, "sites": [["Ag", "4a", 0.3432, 0.3432, 0.3432], ["Ag", "12b", 0.0166, 0.2797, 0.0111], ["Ag", "12b", 0.0707, 0.8916, 0.7261], ["P", "4a", 0.747, 0.747, 0.747], ["Se", "4a", 0.2096, 0.2096, 0.2096], ["Se", "4a", 0.4782, 0.4782, 0.4782], ["Se", "4a", 0.867, 0.867, 0.867], ["Se", "12b", 0.1306, 0.1206, 0.8585]], "relaxed_in": "r²SCAN", "starting_structure": "a measured one from the Crystallography Open Database"}, "ground_state": {"method": "r²SCAN", "program": "dft", "energy_above_hull_meV_per_atom": 0, "magnetic_order": "none"}, "notes_on_the_results": {"notes": ["Three bands meet at the valence top, to within 5 meV."]}, "run_times": {"this_property": ["r²SCAN single point with band energies, 9 runs (56 atoms, 3×3×3 k-mesh): from 29 s (bands at 1 k-point) to 12 min (bands at 160 k-points) on 16 vCPUs (AMD EPYC), summing to 51 min.", "BoltzTraP2, band interpolation and Boltzmann transport (56 atoms, 14 bands, 139 irreducible k-points): 6 s on 4 vCPUs (AMD EPYC).", "Together these used 14 vCPU-hours."]}}